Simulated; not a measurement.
{"material": "amorphous Be₀.₇La₀.₃O₁.₁₅ on 4H-SiC", "family": "amorphous insulators on GaN and silicon carbide", "design": {"channel": "4H-SiC", "host": "Be", "guest": "La", "share": 0.3, "nitrogen": 0}, "what": "one periodic stack of amorphous Be₀.₇La₀.₃O₁.₁₅ and 4H-SiC(0001), with two interfaces", "formula": "Be37La16C120H24O73Si120", "method": "Quenched from the melt with the learned potential PET-MAD, and partly relaxed in r²SCAN with the channel's inner planes held. The barriers use this stack's line-up, HSE06 edges for the channel, and dielectric-dependent PBE0 edges for the vibrating glass. The channel is two mirrored halves, whose backs are capped with hydrogen and face each other across a gap.", "check_against_measurements": {"summary": "Barriers for holes were compared with 18 photoemission values from three groups, mostly of simple oxides on GaN. A change of insulator within one group's values was 0.63 eV off, against 1.03 eV for predicting no change, but among the metal oxides alone it was hardly better than predicting no change. Barriers for electrons failed the same check (1.6 eV off, no better than no change), and oxynitrides, the interface's own dipole and the other properties are unchecked.", "properties": {"barrier for holes": {"bar": "missed, with an error in a change of 0.63 eV, where 0.5 was allowed and predicting no change gives 1.03", "least_change_taken_as_resolved": "0.65 eV"}}, "failed": {"barrier for electrons": "an error in a change of 1.63 eV, against a bar of 0.50 and 1.60 for predicting no change"}}, "known_limit": "Against 12 measured cases on GaN and SiC, ten of this method's conduction edges were within about 0.8 eV, as often high as low. MgO's was about 3 eV too low, and that of an oxide of Al and Ti 1.5 eV too high. So a change in the barrier for electrons between insulators was no better than predicting none.", "caveats": ["By our own rule, a cell is partly crystallised if its cations' strongest Bragg peak is over half a perfect crystal's. Glassy ones have 0.15 to 0.4 of it, and some lie between.", "The hybrid's gaps of these glasses can miss those of real films by about 2 eV either way. Silica's is 9.9 eV against a measured 8.9 (Afanas'ev and Stesmans, 2000), and MgO's barriers on GaN are 2.3 eV for holes and 0.1 for electrons, against a measured 1.2 and 2.8 (Supardan and colleagues, 2019)."], "quench_ps": 14.1, "partly_crystallised": false, "strongest_bragg_peak_of_the_cations": 0.148, "barriers_ev": {"electrons": 0.869, "holes": 2.572}, "r2scan_gap_at_one_k_point_ev": 2.629, "largest_force_left_ev_angstrom": 0.505, "structure_from_learned_potential": {"lattice_angstrom": [[9.228, 5.328, 0.0], [-9.228, 5.328, 0.0], [0.0, 0.0, 45.125]], "sites_fractional": [["Si", 0.9975, 0.4971, 0.6083], ["Si", 0.172, 0.8296, 0.608], ["Si", 0.0017, 0.0082, 0.6081], ["Si", 0.1649, 0.3321, 0.6059], ["Si", 0.3309, 0.661, 0.6056], ["Si", 0.3324, 0.1636, 0.6081], ["Si", 0.4946, 0.4967, 0.6064], ["Si", 0.6666, 0.8351, 0.6088], ["Si", 0.5072, 0.0012, 0.6085], ["Si", 0.6706, 0.3361, 0.6054], ["Si", 0.8386, 0.6717, 0.6096], ["Si", 0.8364, 0.1687, 0.6061], ["C", 0.1646, 0.6629, 0.5932], ["C", 0.3374, 0.9985, 0.5946], ["C", 0.1687, 0.1675, 0.5931], ["C", 0.3314, 0.4973, 0.5917], ["C", 0.4997, 0.8319, 0.5941], ["C", 0.4997, 0.3318, 0.5937], ["C", 0.6675, 0.6671, 0.5953], ["C", 0.8326, 0.9995, 0.5935], ["C", 0.6689, 0.1671, 0.5928], ["C", 0.8361, 0.5052, 0.5934], ["C", 0.0057, 0.8387, 0.5957], ["C", 0.0004, 0.334, 0.5925], ["Si", 0.1657, 0.6657, 0.5515], ["Si", 0.3342, 0.9996, 0.5521], ["Si", 0.1669, 0.1665, 0.5514], ["Si", 0.3327, 0.4994, 0.5507], ["Si", 0.5002, 0.8334, 0.5518], ["Si", 0.4996, 0.3329, 0.5516], ["Si", 0.6671, 0.667, 0.5523], ["Si", 0.8331, 0.9997, 0.5516], ["Si", 0.6668, 0.1663, 0.5513], ["Si", 0.8342, 0.5016, 0.5517], ["Si", 0.0011, 0.8344, 0.5525], ["Si", 0.9999, 0.3337, 0.5512], ["C", 0.1667, 0.5, 0.5377], ["C", 0.3333, 0.8333, 0.5377], ["C", 0.1667, 1.0, 0.5377], ["C", 0.3333, 0.3333, 0.5377], ["C", 0.5, 0.6667, 0.5377], ["C", 0.5, 0.1667, 0.5377], ["C", 0.6667, 0.5, 0.5377], ["C", 0.8333, 0.8333, 0.5377], ["C", 0.6667, 1.0, 0.5377], ["C", 0.8333, 0.3333, 0.5377], ["C", 0.0, 0.6667, 0.5377], ["C", 0.0, 0.1667, 0.5377], ["Si", 0.1667, 0.5, 0.4957], ["Si", 0.3333, 0.8333, 0.4957], ["Si", 0.1667, 1.0, 0.4957], ["Si", 0.3333, 0.3333, 0.4957], ["Si", 0.5, 0.6667, 0.4957], ["Si", 0.5, 0.1667, 0.4957], ["Si", 0.6667, 0.5, 0.4957], ["Si", 0.8333, 0.8333, 0.4957], ["Si", 0.6667, 1.0, 0.4957], ["Si", 0.8333, 0.3333, 0.4957], ["Si", 0.0, 0.6667, 0.4957], ["Si", 0.0, 0.1667, 0.4957], ["C", 0.1667, 0.6667, 0.4817], ["C", 0.3333, 0.0, 0.4817], ["C", 0.1667, 0.1667, 0.4817], ["C", 0.3333, 0.5, 0.4817], ["C", 0.5, 0.8333, 0.4817], ["C", 0.5, 0.3333, 0.4817], ["C", 0.6667, 0.6667, 0.4817], ["C", 0.8333, 0.0, 0.4817], ["C", 0.6667, 0.1667, 0.4817], ["C", 0.8333, 0.5, 0.4817], ["C", 0.0, 0.8333, 0.4817], ["C", 0.0, 0.3333, 0.4817], ["Si", 0.1667, 0.6667, 0.4399], ["Si", 0.3333, 0.0, 0.4399], ["Si", 0.1667, 0.1667, 0.4399], ["Si", 0.3333, 0.5, 0.4399], ["Si", 0.5, 0.8333, 0.4399], ["Si", 0.5, 0.3333, 0.4399], ["Si", 0.6667, 0.6667, 0.4399], ["Si", 0.8333, 0.0, 0.4399], ["Si", 0.6667, 0.1667, 0.4399], ["Si", 0.8333, 0.5, 0.4399], ["Si", 0.0, 0.8333, 0.4399], ["Si", 0.0, 0.3333, 0.4399], ["C", 1.0, 0.5, 0.4261], ["C", 0.1667, 0.8333, 0.4261], ["C", 0.0, 0.0, 0.4261], ["C", 0.1667, 0.3333, 0.4261], ["C", 0.3333, 0.6667, 0.4261], ["C", 0.3333, 0.1667, 0.4261], ["C", 0.5, 0.5, 0.4261], ["C", 0.6667, 0.8333, 0.4261], ["C", 0.5, 1.0, 0.4261], ["C", 0.6667, 0.3333, 0.4261], ["C", 0.8333, 0.6667, 0.4261], ["C", 0.8333, 0.1667, 0.4261], ["Si", 1.0, 0.5, 0.3841], ["Si", 0.1667, 0.8333, 0.3841], ["Si", 0.0, 0.0, 0.3841], ["Si", 0.1667, 0.3333, 0.3841], ["Si", 0.3333, 0.6667, 0.3841], ["Si", 0.3333, 0.1667, 0.3841], ["Si", 0.5, 0.5, 0.3841], ["Si", 0.6667, 0.8333, 0.3841], ["Si", 0.5, 1.0, 0.3841], ["Si", 0.6667, 0.3333, 0.3841], ["Si", 0.8333, 0.6667, 0.3841], ["Si", 0.8333, 0.1667, 0.3841], ["C", 0.1667, 0.6667, 0.3701], ["C", 0.3333, 0.0, 0.3701], ["C", 0.1667, 0.1667, 0.3701], ["C", 0.3333, 0.5, 0.3701], ["C", 0.5, 0.8333, 0.3701], ["C", 0.5, 0.3333, 0.3701], ["C", 0.6667, 0.6667, 0.3701], ["C", 0.8333, 0.0, 0.3701], ["C", 0.6667, 0.1667, 0.3701], ["C", 0.8333, 0.5, 0.3701], ["C", 0.0, 0.8333, 0.3701], ["C", 0.0, 0.3333, 0.3701], ["H", 0.1667, 0.6667, 0.3464], ["H", 0.3333, 0.0, 0.3464], ["H", 0.1667, 0.1667, 0.3464], ["H", 0.3333, 0.5, 0.3464], ["H", 0.5, 0.8333, 0.3464], ["H", 0.5, 0.3333, 0.3464], ["H", 0.6667, 0.6667, 0.3464], ["H", 0.8333, 0.0, 0.3464], ["H", 0.6667, 0.1667, 0.3464], ["H", 0.8333, 0.5, 0.3464], ["H", 0.0, 0.8333, 0.3464], ["H", 0.0, 0.3333, 0.3464], ["Si", 0.0069, 0.5066, 0.9996], ["Si", 0.1687, 0.8344, 0.999], ["Si", 0.0004, 0.0014, 0.9981], ["Si", 0.1644, 0.3358, 0.0016], ["Si", 0.3322, 0.6707, 0.0007], ["Si", 0.3349, 0.1702, 0.0014], ["Si", 0.5016, 0.5027, 0.0003], ["Si", 0.6598, 0.8317, 0.9988], ["Si", 0.5014, 0.9993, 0.0013], ["Si", 0.6644, 0.3341, 0.0008], ["Si", 0.8341, 0.6741, 0.9985], ["Si", 0.8364, 0.1797, 0.9986], ["C", 0.1674, 0.6699, 0.0149], ["C", 0.3344, 0.0023, 0.0136], ["C", 0.1656, 0.1675, 0.0136], ["C", 0.3342, 0.5029, 0.0135], ["C", 0.4991, 0.8337, 0.0152], ["C", 0.5009, 0.3366, 0.015], ["C", 0.6668, 0.6699, 0.0137], ["C", 0.8319, 0.0043, 0.0108], ["C", 0.6673, 0.1691, 0.0139], ["C", 0.8348, 0.5037, 0.0117], ["C", 0.0021, 0.837, 0.0132], ["C", 0.0001, 0.3381, 0.015], ["Si", 0.1666, 0.6671, 0.0561], ["Si", 0.3331, 0.9999, 0.0557], ["Si", 0.1659, 0.1661, 0.0557], ["Si", 0.3337, 0.5008, 0.0557], ["Si", 0.4999, 0.8331, 0.0563], ["Si", 0.5004, 0.334, 0.0563], ["Si", 0.6668, 0.6675, 0.0555], ["Si", 0.833, 0.0008, 0.0545], ["Si", 0.6671, 0.167, 0.0558], ["Si", 0.8339, 0.5011, 0.055], ["Si", 0.0004, 0.834, 0.0552], ["Si", 0.9996, 0.3341, 0.0562], ["C", 0.1667, 0.5, 0.0696], ["C", 0.3333, 0.8333, 0.0696], ["C", 0.1667, 1.0, 0.0696], ["C", 0.3333, 0.3333, 0.0696], ["C", 0.5, 0.6667, 0.0696], ["C", 0.5, 0.1667, 0.0696], ["C", 0.6667, 0.5, 0.0696], ["C", 0.8333, 0.8333, 0.0696], ["C", 0.6667, 1.0, 0.0696], ["C", 0.8333, 0.3333, 0.0696], ["C", 0.0, 0.6667, 0.0696], ["C", 0.0, 0.1667, 0.0696], ["Si", 0.1667, 0.5, 0.1116], ["Si", 0.3333, 0.8333, 0.1116], ["Si", 0.1667, 1.0, 0.1116], ["Si", 0.3333, 0.3333, 0.1116], ["Si", 0.5, 0.6667, 0.1116], ["Si", 0.5, 0.1667, 0.1116], ["Si", 0.6667, 0.5, 0.1116], ["Si", 0.8333, 0.8333, 0.1116], ["Si", 0.6667, 1.0, 0.1116], ["Si", 0.8333, 0.3333, 0.1116], ["Si", 0.0, 0.6667, 0.1116], ["Si", 0.0, 0.1667, 0.1116], ["C", 0.1667, 0.6667, 0.1256], ["C", 0.3333, 0.0, 0.1256], ["C", 0.1667, 0.1667, 0.1256], ["C", 0.3333, 0.5, 0.1256], ["C", 0.5, 0.8333, 0.1256], ["C", 0.5, 0.3333, 0.1256], ["C", 0.6667, 0.6667, 0.1256], ["C", 0.8333, 0.0, 0.1256], ["C", 0.6667, 0.1667, 0.1256], ["C", 0.8333, 0.5, 0.1256], ["C", 0.0, 0.8333, 0.1256], ["C", 0.0, 0.3333, 0.1256], ["Si", 0.1667, 0.6667, 0.1674], ["Si", 0.3333, 0.0, 0.1674], ["Si", 0.1667, 0.1667, 0.1674], ["Si", 0.3333, 0.5, 0.1674], ["Si", 0.5, 0.8333, 0.1674], ["Si", 0.5, 0.3333, 0.1674], ["Si", 0.6667, 0.6667, 0.1674], ["Si", 0.8333, 0.0, 0.1674], ["Si", 0.6667, 0.1667, 0.1674], ["Si", 0.8333, 0.5, 0.1674], ["Si", 0.0, 0.8333, 0.1674], ["Si", 0.0, 0.3333, 0.1674], ["C", 1.0, 0.5, 0.1812], ["C", 0.1667, 0.8333, 0.1812], ["C", 0.0, 0.0, 0.1812], ["C", 0.1667, 0.3333, 0.1812], ["C", 0.3333, 0.6667, 0.1812], ["C", 0.3333, 0.1667, 0.1812], ["C", 0.5, 0.5, 0.1812], ["C", 0.6667, 0.8333, 0.1812], ["C", 0.5, 1.0, 0.1812], ["C", 0.6667, 0.3333, 0.1812], ["C", 0.8333, 0.6667, 0.1812], ["C", 0.8333, 0.1667, 0.1812], ["Si", 1.0, 0.5, 0.2232], ["Si", 0.1667, 0.8333, 0.2232], ["Si", 0.0, 0.0, 0.2232], ["Si", 0.1667, 0.3333, 0.2232], ["Si", 0.3333, 0.6667, 0.2232], ["Si", 0.3333, 0.1667, 0.2232], ["Si", 0.5, 0.5, 0.2232], ["Si", 0.6667, 0.8333, 0.2232], ["Si", 0.5, 1.0, 0.2232], ["Si", 0.6667, 0.3333, 0.2232], ["Si", 0.8333, 0.6667, 0.2232], ["Si", 0.8333, 0.1667, 0.2232], ["C", 0.1667, 0.6667, 0.2372], ["C", 0.3333, 0.0, 0.2372], ["C", 0.1667, 0.1667, 0.2372], ["C", 0.3333, 0.5, 0.2372], ["C", 0.5, 0.8333, 0.2372], ["C", 0.5, 0.3333, 0.2372], ["C", 0.6667, 0.6667, 0.2372], ["C", 0.8333, 0.0, 0.2372], ["C", 0.6667, 0.1667, 0.2372], ["C", 0.8333, 0.5, 0.2372], ["C", 0.0, 0.8333, 0.2372], ["C", 0.0, 0.3333, 0.2372], ["H", 0.1667, 0.6667, 0.2609], ["H", 0.3333, 0.0, 0.2609], ["H", 0.1667, 0.1667, 0.2609], ["H", 0.3333, 0.5, 0.2609], ["H", 0.5, 0.8333, 0.2609], ["H", 0.5, 0.3333, 0.2609], ["H", 0.6667, 0.6667, 0.2609], ["H", 0.8333, 0.0, 0.2609], ["H", 0.6667, 0.1667, 0.2609], ["H", 0.8333, 0.5, 0.2609], ["H", 0.0, 0.8333, 0.2609], ["H", 0.0, 0.3333, 0.2609], ["O", 0.9387, 0.4629, 0.8257], ["O", 0.6929, 0.0156, 0.696], ["Be", 0.5035, 0.3443, 0.953], ["O", 0.8332, 0.7338, 0.7643], ["Be", 0.7337, 0.2566, 0.9456], ["O", 0.8309, 0.6973, 0.963], ["O", 0.3186, 0.3653, 0.8374], ["Be", 0.0286, 0.367, 0.9489], ["O", 0.0391, 0.5159, 0.9631], ["O", 0.8277, 0.8373, 0.708], ["La", 0.9836, 0.8336, 0.8794], ["O", 0.1826, 0.1142, 0.7162], ["La", 0.4277, 0.0669, 0.9263], ["Be", 0.8335, 0.331, 0.6543], ["La", 0.7395, 0.3282, 0.8694], ["Be", 0.3079, 0.4739, 0.6549], ["La", 0.1325, 0.4213, 0.8216], ["O", 0.4721, 0.8206, 0.9159], ["O", 0.1713, 0.9827, 0.7895], ["Be", 0.7673, 0.1944, 0.8115], ["O", 0.0041, 0.0401, 0.6441], ["Be", 0.3579, 0.0663, 0.7897], ["O", 0.0294, 0.7539, 0.7221], ["O", 0.1979, 0.0293, 0.9028], ["O", 0.0648, 0.3581, 0.9152], ["O", 0.509, 0.9844, 0.9651], ["O", 0.5345, 0.7326, 0.7102], ["Be", 0.1494, 0.9316, 0.822], ["O", 0.4652, 0.3162, 0.9199], ["O", 0.4219, 0.2214, 0.8068], ["O", 0.8979, 0.5266, 0.7703], ["La", 0.2803, 0.255, 0.7691], ["O", 0.6239, 0.8118, 0.9629], ["O", 0.1607, 0.3324, 0.6427], ["Be", 0.378, 0.6543, 0.6972], ["O", 0.6209, 0.4907, 0.8756], ["O", 0.6865, 0.334, 0.6413], ["O", 0.3225, 0.9809, 0.7018], ["La", 0.5785, 0.6534, 0.9189], ["La", 0.067, 0.9083, 0.6783], ["Be", 0.2388, 0.7106, 0.6588], ["O", 0.7727, 0.7317, 0.8423], ["Be", 0.8318, 0.178, 0.7026], ["Be", 0.175, 0.678, 0.9501], ["O", 0.3417, 0.4607, 0.7454], ["O", 0.1434, 0.3319, 0.966], ["O", 0.1779, 0.8206, 0.9633], ["Be", 0.3497, 0.2271, 0.8384], ["O", 0.1827, 0.8083, 0.6445], ["Be", 0.603, 0.4439, 0.7328], ["O", 0.2629, 0.7055, 0.6925], ["Be", 0.394, 0.4963, 0.861], ["O", 0.5355, 0.0095, 0.6451], ["Be", 0.3743, 0.4327, 0.7134], ["Be", 0.3113, 0.8381, 0.7127], ["O", 0.6939, 0.9226, 0.7521], ["Be", 0.6557, 0.9792, 0.6616], ["La", 0.8605, 0.9292, 0.7874], ["Be", 0.008, 0.1893, 0.6584], ["La", 0.1421, 0.7498, 0.7747], ["O", 0.7, 0.4616, 0.8214], ["Be", 0.8707, 0.7406, 0.7292], ["O", 0.2535, 0.62, 0.7945], ["Be", 0.2919, 0.0484, 0.8732], ["O", 0.3852, 0.1176, 0.7531], ["Be", 0.6964, 0.8851, 0.7162], ["O", 0.998, 0.9937, 0.9614], ["Be", 0.2874, 0.0627, 0.7255], ["Be", 0.8898, 0.8427, 0.9466], ["Be", 0.3301, 0.7931, 0.9013], ["La", 0.5916, 0.0762, 0.7529], ["Be", 0.491, 0.3485, 0.8873], ["O", 0.1578, 0.5284, 0.8676], ["O", 0.8484, 0.69, 0.6459], ["O", 0.3328, 0.6891, 0.9643], ["La", 0.6511, 0.6384, 0.6771], ["O", 0.3276, 0.4963, 0.6887], ["O", 0.6436, 0.3173, 0.9639], ["O", 0.18, 0.6842, 0.9142], ["O", 0.7009, 0.1275, 0.8416], ["La", 0.4866, 0.9033, 0.8399], ["O", 0.8996, 0.1944, 0.7963], ["Be", 0.0868, 0.5933, 0.8883], ["O", 0.1966, 0.0453, 0.8456], ["O", 0.3505, 0.1883, 0.9651], ["La", 0.9416, 0.4913, 0.7163], ["O", 0.9783, 0.4775, 0.6444], ["O", 0.4192, 0.9643, 0.7972], ["O", 0.9871, 0.1889, 0.6936], ["O", 0.6962, 0.265, 0.7925], ["O", 0.335, 0.4531, 0.8941], ["O", 0.6288, 0.8266, 0.8097], ["O", 0.6041, 0.4346, 0.7667], ["O", 0.8492, 0.1819, 0.6429], ["Be", 0.1896, 0.4556, 0.8946], ["La", 0.5094, 0.1937, 0.6758], ["Be", 0.9248, 0.209, 0.7619], ["O", 0.0286, 0.1547, 0.7535], ["Be", 0.4863, 0.8301, 0.9515], ["O", 0.3583, 0.8244, 0.7439], ["O", 0.681, 0.2183, 0.9139], ["O", 0.0739, 0.7664, 0.828], ["O", 0.792, 0.2995, 0.688], ["O", 0.3437, 0.9175, 0.879], ["Be", 0.5894, 0.3394, 0.798], ["Be", 0.6941, 0.5618, 0.8454], ["Be", 0.632, 0.7353, 0.836], ["O", 0.5049, 0.487, 0.964], ["La", 0.467, 0.6968, 0.7651], ["O", 0.8331, 0.8234, 0.9141], ["O", 0.3299, 0.1513, 0.6442], ["O", 0.8495, 0.2314, 0.9627], ["O", 0.8453, 0.2424, 0.738], ["O", 0.4366, 0.2102, 0.8676], ["Be", 0.8242, 0.4368, 0.8004], ["O", 0.4864, 0.3801, 0.7086], ["O", 0.6653, 0.8495, 0.6454], ["La", 0.1919, 0.2205, 0.927], ["O", 0.9528, 0.5958, 0.8751], ["Be", 0.7745, 0.5666, 0.7647], ["Be", 0.0574, 0.1495, 0.7191], ["Be", 0.9937, 0.6118, 0.841], ["O", 0.313, 0.6362, 0.6419], ["O", 0.4933, 0.6615, 0.8546], ["O", 0.7565, 0.5547, 0.7207], ["O", 0.4637, 0.4894, 0.6421]]}, "structure_after_r2scan": {"lattice_angstrom": [[9.228, 5.328, 0.0], [-9.228, 5.328, 0.0], [0.0, 0.0, 45.125]], "sites_fractional": [["Si", 0.9975, 0.4961, 0.6082], ["Si", 0.1709, 0.8275, 0.6079], ["Si", 0.0009, 0.0062, 0.6079], ["Si", 0.1641, 0.3301, 0.6058], ["Si", 0.3304, 0.6596, 0.6055], ["Si", 0.3316, 0.1619, 0.6079], ["Si", 0.4942, 0.4951, 0.6061], ["Si", 0.6654, 0.8332, 0.6087], ["Si", 0.506, 0.999, 0.6082], ["Si", 0.6702, 0.3345, 0.6056], ["Si", 0.8371, 0.6697, 0.6095], ["Si", 0.8364, 0.1679, 0.6061], ["C", 0.1645, 0.6617, 0.593], ["C", 0.3363, 0.9968, 0.5945], ["C", 0.1681, 0.1659, 0.593], ["C", 0.3309, 0.496, 0.5917], ["C", 0.4989, 0.8301, 0.5939], ["C", 0.4995, 0.3303, 0.5937], ["C", 0.6668, 0.6658, 0.5952], ["C", 0.8317, 0.9982, 0.5936], ["C", 0.6684, 0.1658, 0.5929], ["C", 0.8354, 0.5036, 0.5935], ["C", 0.0046, 0.8368, 0.5957], ["C", 0.0002, 0.3331, 0.5923], ["Si", 0.1656, 0.6653, 0.5514], ["Si", 0.334, 0.9992, 0.5521], ["Si", 0.167, 0.1664, 0.5514], ["Si", 0.3325, 0.499, 0.5507], ["Si", 0.4999, 0.833, 0.5517], ["Si", 0.4997, 0.3326, 0.5516], ["Si", 0.6669, 0.6667, 0.5523], ["Si", 0.8328, 0.9995, 0.5517], ["Si", 0.6669, 0.1662, 0.5513], ["Si", 0.8341, 0.5013, 0.5517], ["Si", 0.001, 0.8342, 0.5524], ["Si", 0.0, 0.3337, 0.5511], ["C", 0.1667, 0.5, 0.5377], ["C", 0.3333, 0.8333, 0.5377], ["C", 0.1667, 1.0, 0.5377], ["C", 0.3333, 0.3333, 0.5377], ["C", 0.5, 0.6667, 0.5377], ["C", 0.5, 0.1667, 0.5377], ["C", 0.6667, 0.5, 0.5377], ["C", 0.8333, 0.8333, 0.5377], ["C", 0.6667, 1.0, 0.5377], ["C", 0.8333, 0.3333, 0.5377], ["C", 0.0, 0.6667, 0.5377], ["C", 0.0, 0.1667, 0.5377], ["Si", 0.1667, 0.5, 0.4957], ["Si", 0.3333, 0.8333, 0.4957], ["Si", 0.1667, 1.0, 0.4957], ["Si", 0.3333, 0.3333, 0.4957], ["Si", 0.5, 0.6667, 0.4957], ["Si", 0.5, 0.1667, 0.4957], ["Si", 0.6667, 0.5, 0.4957], ["Si", 0.8333, 0.8333, 0.4957], ["Si", 0.6667, 1.0, 0.4957], ["Si", 0.8333, 0.3333, 0.4957], ["Si", 0.0, 0.6667, 0.4957], ["Si", 0.0, 0.1667, 0.4957], ["C", 0.1667, 0.6667, 0.4817], ["C", 0.3333, 0.0, 0.4817], ["C", 0.1667, 0.1667, 0.4817], ["C", 0.3333, 0.5, 0.4817], ["C", 0.5, 0.8333, 0.4817], ["C", 0.5, 0.3333, 0.4817], ["C", 0.6667, 0.6667, 0.4817], ["C", 0.8333, 0.0, 0.4817], ["C", 0.6667, 0.1667, 0.4817], ["C", 0.8333, 0.5, 0.4817], ["C", 0.0, 0.8333, 0.4817], ["C", 0.0, 0.3333, 0.4817], ["Si", 0.1667, 0.6667, 0.4399], ["Si", 0.3333, 0.0, 0.4399], ["Si", 0.1667, 0.1667, 0.4399], ["Si", 0.3333, 0.5, 0.4399], ["Si", 0.5, 0.8333, 0.4399], ["Si", 0.5, 0.3333, 0.4399], ["Si", 0.6667, 0.6667, 0.4399], ["Si", 0.8333, 0.0, 0.4399], ["Si", 0.6667, 0.1667, 0.4399], ["Si", 0.8333, 0.5, 0.4399], ["Si", 0.0, 0.8333, 0.4399], ["Si", 0.0, 0.3333, 0.4399], ["C", 1.0, 0.5, 0.4261], ["C", 0.1667, 0.8333, 0.4261], ["C", 0.0, 0.0, 0.4261], ["C", 0.1667, 0.3333, 0.4261], ["C", 0.3333, 0.6667, 0.4261], ["C", 0.3333, 0.1667, 0.4261], ["C", 0.5, 0.5, 0.4261], ["C", 0.6667, 0.8333, 0.4261], ["C", 0.5, 1.0, 0.4261], ["C", 0.6667, 0.3333, 0.4261], ["C", 0.8333, 0.6667, 0.4261], ["C", 0.8333, 0.1667, 0.4261], ["Si", 1.0, 0.5, 0.3841], ["Si", 0.1667, 0.8333, 0.3841], ["Si", 0.0, 0.0, 0.3841], ["Si", 0.1667, 0.3333, 0.3841], ["Si", 0.3333, 0.6667, 0.3841], ["Si", 0.3333, 0.1667, 0.3841], ["Si", 0.5, 0.5, 0.3841], ["Si", 0.6667, 0.8333, 0.3841], ["Si", 0.5, 1.0, 0.3841], ["Si", 0.6667, 0.3333, 0.3841], ["Si", 0.8333, 0.6667, 0.3841], ["Si", 0.8333, 0.1667, 0.3841], ["C", 0.1667, 0.6667, 0.3701], ["C", 0.3333, 0.0, 0.3701], ["C", 0.1667, 0.1667, 0.3701], ["C", 0.3333, 0.5, 0.3701], ["C", 0.5, 0.8333, 0.3701], ["C", 0.5, 0.3333, 0.3701], ["C", 0.6667, 0.6667, 0.3701], ["C", 0.8333, 0.0, 0.3701], ["C", 0.6667, 0.1667, 0.3701], ["C", 0.8333, 0.5, 0.3701], ["C", 0.0, 0.8333, 0.3701], ["C", 0.0, 0.3333, 0.3701], ["H", 0.1667, 0.6667, 0.3464], ["H", 0.3333, 0.0, 0.3464], ["H", 0.1667, 0.1667, 0.3464], ["H", 0.3333, 0.5, 0.3464], ["H", 0.5, 0.8333, 0.3464], ["H", 0.5, 0.3333, 0.3464], ["H", 0.6667, 0.6667, 0.3464], ["H", 0.8333, 0.0, 0.3464], ["H", 0.6667, 0.1667, 0.3464], ["H", 0.8333, 0.5, 0.3464], ["H", 0.0, 0.8333, 0.3464], ["H", 0.0, 0.3333, 0.3464], ["Si", 0.0055, 0.5032, 0.9997], ["Si", 0.1674, 0.8312, 0.9987], ["Si", 0.9993, 0.9987, 0.9989], ["Si", 0.1639, 0.3339, 0.0021], ["Si", 0.3316, 0.6679, 0.0011], ["Si", 0.3342, 0.1669, 0.0016], ["Si", 0.501, 0.499, 0.9997], ["Si", 0.6596, 0.8291, 0.9994], ["Si", 0.501, 0.9971, 0.0012], ["Si", 0.6637, 0.3311, 0.0005], ["Si", 0.833, 0.6712, 0.9985], ["Si", 0.8359, 0.1765, 0.9988], ["C", 0.1661, 0.6673, 0.0149], ["C", 0.3335, 0.9992, 0.0135], ["C", 0.1653, 0.1656, 0.0137], ["C", 0.3344, 0.5007, 0.0134], ["C", 0.4988, 0.8319, 0.0154], ["C", 0.5003, 0.3339, 0.0148], ["C", 0.6657, 0.6665, 0.0137], ["C", 0.8314, 0.0021, 0.0111], ["C", 0.6668, 0.1668, 0.0139], ["C", 0.8339, 0.5013, 0.0115], ["C", 0.0014, 0.8342, 0.0133], ["C", 0.9994, 0.3358, 0.0152], ["Si", 0.1663, 0.6667, 0.056], ["Si", 0.3329, 0.9992, 0.0556], ["Si", 0.1659, 0.1657, 0.0558], ["Si", 0.334, 0.5005, 0.0557], ["Si", 0.4997, 0.8328, 0.0563], ["Si", 0.5003, 0.3337, 0.0562], ["Si", 0.6663, 0.6666, 0.0555], ["Si", 0.8327, 0.0004, 0.0547], ["Si", 0.6669, 0.1666, 0.0558], ["Si", 0.8337, 0.5006, 0.0549], ["Si", 0.0004, 0.8334, 0.0552], ["Si", 0.9994, 0.3338, 0.0562], ["C", 0.1667, 0.5, 0.0696], ["C", 0.3333, 0.8333, 0.0696], ["C", 0.1667, 1.0, 0.0696], ["C", 0.3333, 0.3333, 0.0696], ["C", 0.5, 0.6667, 0.0696], ["C", 0.5, 0.1667, 0.0696], ["C", 0.6667, 0.5, 0.0696], ["C", 0.8333, 0.8333, 0.0696], ["C", 0.6667, 1.0, 0.0696], ["C", 0.8333, 0.3333, 0.0696], ["C", 0.0, 0.6667, 0.0696], ["C", 0.0, 0.1667, 0.0696], ["Si", 0.1667, 0.5, 0.1116], ["Si", 0.3333, 0.8333, 0.1116], ["Si", 0.1667, 1.0, 0.1116], ["Si", 0.3333, 0.3333, 0.1116], ["Si", 0.5, 0.6667, 0.1116], ["Si", 0.5, 0.1667, 0.1116], ["Si", 0.6667, 0.5, 0.1116], ["Si", 0.8333, 0.8333, 0.1116], ["Si", 0.6667, 1.0, 0.1116], ["Si", 0.8333, 0.3333, 0.1116], ["Si", 0.0, 0.6667, 0.1116], ["Si", 0.0, 0.1667, 0.1116], ["C", 0.1667, 0.6667, 0.1256], ["C", 0.3333, 0.0, 0.1256], ["C", 0.1667, 0.1667, 0.1256], ["C", 0.3333, 0.5, 0.1256], ["C", 0.5, 0.8333, 0.1256], ["C", 0.5, 0.3333, 0.1256], ["C", 0.6667, 0.6667, 0.1256], ["C", 0.8333, 0.0, 0.1256], ["C", 0.6667, 0.1667, 0.1256], ["C", 0.8333, 0.5, 0.1256], ["C", 0.0, 0.8333, 0.1256], ["C", 0.0, 0.3333, 0.1256], ["Si", 0.1667, 0.6667, 0.1674], ["Si", 0.3333, 0.0, 0.1674], ["Si", 0.1667, 0.1667, 0.1674], ["Si", 0.3333, 0.5, 0.1674], ["Si", 0.5, 0.8333, 0.1674], ["Si", 0.5, 0.3333, 0.1674], ["Si", 0.6667, 0.6667, 0.1674], ["Si", 0.8333, 0.0, 0.1674], ["Si", 0.6667, 0.1667, 0.1674], ["Si", 0.8333, 0.5, 0.1674], ["Si", 0.0, 0.8333, 0.1674], ["Si", 0.0, 0.3333, 0.1674], ["C", 1.0, 0.5, 0.1812], ["C", 0.1667, 0.8333, 0.1812], ["C", 0.0, 0.0, 0.1812], ["C", 0.1667, 0.3333, 0.1812], ["C", 0.3333, 0.6667, 0.1812], ["C", 0.3333, 0.1667, 0.1812], ["C", 0.5, 0.5, 0.1812], ["C", 0.6667, 0.8333, 0.1812], ["C", 0.5, 1.0, 0.1812], ["C", 0.6667, 0.3333, 0.1812], ["C", 0.8333, 0.6667, 0.1812], ["C", 0.8333, 0.1667, 0.1812], ["Si", 1.0, 0.5, 0.2232], ["Si", 0.1667, 0.8333, 0.2232], ["Si", 0.0, 0.0, 0.2232], ["Si", 0.1667, 0.3333, 0.2232], ["Si", 0.3333, 0.6667, 0.2232], ["Si", 0.3333, 0.1667, 0.2232], ["Si", 0.5, 0.5, 0.2232], ["Si", 0.6667, 0.8333, 0.2232], ["Si", 0.5, 1.0, 0.2232], ["Si", 0.6667, 0.3333, 0.2232], ["Si", 0.8333, 0.6667, 0.2232], ["Si", 0.8333, 0.1667, 0.2232], ["C", 0.1667, 0.6667, 0.2372], ["C", 0.3333, 0.0, 0.2372], ["C", 0.1667, 0.1667, 0.2372], ["C", 0.3333, 0.5, 0.2372], ["C", 0.5, 0.8333, 0.2372], ["C", 0.5, 0.3333, 0.2372], ["C", 0.6667, 0.6667, 0.2372], ["C", 0.8333, 0.0, 0.2372], ["C", 0.6667, 0.1667, 0.2372], ["C", 0.8333, 0.5, 0.2372], ["C", 0.0, 0.8333, 0.2372], ["C", 0.0, 0.3333, 0.2372], ["H", 0.1667, 0.6667, 0.2609], ["H", 0.3333, 0.0, 0.2609], ["H", 0.1667, 0.1667, 0.2609], ["H", 0.3333, 0.5, 0.2609], ["H", 0.5, 0.8333, 0.2609], ["H", 0.5, 0.3333, 0.2609], ["H", 0.6667, 0.6667, 0.2609], ["H", 0.8333, 0.0, 0.2609], ["H", 0.6667, 0.1667, 0.2609], ["H", 0.8333, 0.5, 0.2609], ["H", 0.0, 0.8333, 0.2609], ["H", 0.0, 0.3333, 0.2609], ["O", 0.9267, 0.4385, 0.8257], ["O", 0.6861, 0.0082, 0.6961], ["Be", 0.5001, 0.3336, 0.9522], ["O", 0.8359, 0.7274, 0.7638], ["Be", 0.7245, 0.2397, 0.9464], ["O", 0.8301, 0.6944, 0.9629], ["O", 0.3437, 0.3958, 0.831], ["Be", 0.0317, 0.3655, 0.949], ["O", 0.0385, 0.5112, 0.9631], ["O", 0.8223, 0.8287, 0.7078], ["La", 0.9874, 0.805, 0.883], ["O", 0.1756, 0.1006, 0.7166], ["La", 0.4166, 0.0488, 0.9252], ["Be", 0.8363, 0.3307, 0.6543], ["La", 0.7221, 0.32, 0.8718], ["Be", 0.307, 0.4691, 0.6541], ["La", 0.1187, 0.3998, 0.8197], ["O", 0.4713, 0.8062, 0.9173], ["O", 0.1701, 0.9689, 0.7931], ["Be", 0.7613, 0.19, 0.8121], ["O", 0.0026, 0.0361, 0.644], ["Be", 0.3503, 0.0527, 0.7909], ["O", 0.0271, 0.747, 0.7213], ["O", 0.1915, 0.0213, 0.9036], ["O", 0.0733, 0.3567, 0.915], ["O", 0.5092, 0.9809, 0.965], ["O", 0.5276, 0.7267, 0.7096], ["Be", 0.1272, 0.9035, 0.8244], ["O", 0.46, 0.2985, 0.9191], ["O", 0.4216, 0.2172, 0.8057], ["O", 0.8939, 0.5174, 0.7704], ["La", 0.2776, 0.2438, 0.767], ["O", 0.625, 0.8087, 0.9634], ["O", 0.1598, 0.3288, 0.6426], ["Be", 0.3709, 0.6462, 0.6965], ["O", 0.611, 0.4808, 0.8748], ["O", 0.687, 0.3324, 0.6417], ["O", 0.3212, 0.9715, 0.7014], ["La", 0.5876, 0.6583, 0.9195], ["La", 0.0608, 0.9005, 0.6772], ["Be", 0.226, 0.6972, 0.6582], ["O", 0.7712, 0.7227, 0.8423], ["Be", 0.8278, 0.1697, 0.7027], ["Be", 0.1743, 0.6714, 0.9503], ["O", 0.3349, 0.4496, 0.7441], ["O", 0.1425, 0.3291, 0.9664], ["O", 0.175, 0.8153, 0.9628], ["Be", 0.3882, 0.2762, 0.8343], ["O", 0.1781, 0.8034, 0.6444], ["Be", 0.5991, 0.4348, 0.7321], ["O", 0.2508, 0.6914, 0.6921], ["Be", 0.3976, 0.5061, 0.8589], ["O", 0.533, 0.0054, 0.6449], ["Be", 0.3695, 0.4227, 0.7123], ["Be", 0.2994, 0.8243, 0.7124], ["O", 0.6844, 0.9098, 0.7522], ["Be", 0.6439, 0.9664, 0.662], ["La", 0.8486, 0.9116, 0.7894], ["Be", 0.005, 0.1848, 0.6582], ["La", 0.1333, 0.7418, 0.7746], ["O", 0.6936, 0.452, 0.8208], ["Be", 0.8692, 0.7349, 0.7286], ["O", 0.2314, 0.5933, 0.7916], ["Be", 0.255, 0.067, 0.8716], ["O", 0.3735, 0.0986, 0.7534], ["Be", 0.6878, 0.8763, 0.7163], ["O", 0.998, 0.9916, 0.962], ["Be", 0.2812, 0.0484, 0.725], ["Be", 0.8889, 0.8412, 0.9474], ["Be", 0.3307, 0.7742, 0.9015], ["La", 0.5846, 0.0636, 0.7531], ["Be", 0.4567, 0.3514, 0.8876], ["O", 0.1676, 0.5121, 0.8669], ["O", 0.8446, 0.6869, 0.6459], ["O", 0.3318, 0.6859, 0.9648], ["La", 0.6463, 0.6334, 0.6769], ["O", 0.3276, 0.4905, 0.6879], ["O", 0.6413, 0.3107, 0.9636], ["O", 0.1777, 0.6706, 0.9142], ["O", 0.6929, 0.1263, 0.8423], ["La", 0.4847, 0.8983, 0.8413], ["O", 0.8853, 0.1744, 0.7965], ["Be", 0.0872, 0.5637, 0.8895], ["O", 0.1287, 0.9967, 0.8493], ["O", 0.3475, 0.1809, 0.9652], ["La", 0.9446, 0.4842, 0.7164], ["O", 0.9812, 0.4794, 0.6445], ["O", 0.4177, 0.9543, 0.7974], ["O", 0.983, 0.179, 0.6937], ["O", 0.6913, 0.2569, 0.7914], ["O", 0.3377, 0.4229, 0.89], ["O", 0.616, 0.8055, 0.81], ["O", 0.6007, 0.427, 0.7659], ["O", 0.853, 0.1848, 0.6428], ["Be", 0.1955, 0.4323, 0.8926], ["La", 0.5065, 0.1856, 0.675], ["Be", 0.9143, 0.1919, 0.7622], ["O", 0.024, 0.1447, 0.7539], ["Be", 0.4861, 0.8245, 0.9525], ["O", 0.3454, 0.8074, 0.7436], ["O", 0.6729, 0.1992, 0.9145], ["O", 0.0683, 0.7386, 0.8285], ["O", 0.7951, 0.2966, 0.6882], ["O", 0.3451, 0.8971, 0.8801], ["Be", 0.5892, 0.3328, 0.7962], ["Be", 0.6899, 0.5539, 0.8448], ["Be", 0.6321, 0.7304, 0.838], ["O", 0.5045, 0.4797, 0.9632], ["La", 0.4547, 0.6833, 0.7651], ["O", 0.8349, 0.8226, 0.9148], ["O", 0.3291, 0.1485, 0.644], ["O", 0.8481, 0.2255, 0.9628], ["O", 0.8384, 0.2286, 0.738], ["O", 0.3975, 0.213, 0.8648], ["Be", 0.8187, 0.4275, 0.8002], ["O", 0.4818, 0.37, 0.7084], ["O", 0.6614, 0.8437, 0.6454], ["La", 0.182, 0.2025, 0.9301], ["O", 0.9505, 0.5625, 0.876], ["Be", 0.773, 0.558, 0.7623], ["Be", 0.0505, 0.1372, 0.7194], ["Be", 0.9893, 0.5862, 0.8419], ["O", 0.31, 0.6319, 0.6418], ["O", 0.5028, 0.6711, 0.8594], ["O", 0.7545, 0.5467, 0.7213], ["O", 0.4633, 0.4865, 0.6419]]}, "definitions": "The barrier for holes is the channel's valence edge less the insulator's, and that for electrons is the insulator's conduction edge less the channel's. By our own rule, the glass's valence edge passes over one filled level for every 20 anions, which in oxides usually puts it 0.2 to 0.7 eV under the highest, and with nitrogen can put it further. Its conduction edge passes over up to as many empty levels that are spread over fewer than ten atoms.", "run_times": ["r²SCAN and HSE06 on the channel's crystal (8 atoms): 8 s on 16 vCPUs (Intel Xeon).", "melt, quench and vibrations of the glass with PET-MAD, 6 runs (129 atoms): 2,774 to 3,009 s each on 4 vCPUs (AMD EPYC).", "r²SCAN relaxation of the glass in the DFT code, 6 runs (129 atoms): 213 to 464 s each on 16 vCPUs (AMD EPYC, Intel Xeon).", "levels of the glass in the DFT code, once with HSE06 and twice with dielectric-dependent PBE0, 6 runs (129 atoms): 229 to 921 s each on 16 vCPUs (AMD EPYC, Intel Xeon).", "melt and quench of the insulator on the channel with PET-MAD, 10 runs (294 atoms): 1,230 to 1,752 s each on 16 vCPUs (AMD EPYC, Intel Xeon).", "r²SCAN relaxation of the stack in the DFT code, 10 runs (390 atoms): 127 to 499 s each on 16 vCPUs (AMD EPYC, Intel Xeon)."]}